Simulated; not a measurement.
{"formula": "Mg6PtAu2", "space_group": "Immm", "property": "optical response and colour of a metal", "method": {"name": "r²SCAN", "program": "dft", "known_error": "In our tests on 21 metals, its reflectance near 633 nm missed the measured one by 4 percentage points in the median, but by 19 to 28 in copper, TiN and AuAl₂, and in an earlier test by 38 in VN."}, "notes": ["The spectrum is that of independent particles, without local fields or spin–orbit coupling. The free electrons' damping isn't calculated, but taken as 0.1 eV. The transitions between bands are smeared by 0.1 eV, and their lifetimes, which would smooth peaks and dips, are left out.", "A reflectance is a flat surface's at normal incidence, and the colour is that of its mirror reflection in daylight. They and ε are means over polarisations. The film is free-standing and has that mean ε, and the sunlight is AM1.5G. The sphere is far smaller than the wavelength, and a value for a range is a mean over photon energy. The dip is the lowest clear local minimum from 390 to 750 nm, and its place is only rough.", "r²SCAN puts the filled d bands of Au too high, so any transitions from them begin too low, in a true metal by some tenths of an eV.", "The lowest plasmon is taken as the first energy at which ε₁ rises through zero with an ε₂ under 2, or under 5 if that zero is sharp. The strongest peak of energy loss can lie far higher. Over 8 eV ε₁ often grazes zero, so the plasmon can be many eV wide, and another zero could have counted. Its energy hasn't been tested against measurement."], "values": {"unscreened_plasma_energy_of_free_electrons_eV": 6.48, "least_unscreened_plasma_energy_over_polarisations_eV": 6.39, "polarisation_of_plasmon_and_onset": "none, as they are those of the mean ε", "lowest_plasmon_eV": 8.93, "interband_onset_eV": null, "reflectance_percent": {"450 nm": 79, "550 nm": 75, "633 nm": 80, "650 nm": 80}, "permittivity_at_633_nm": {"ε1": -19, "ε2": 12}, "dip_in_reflectance": {"wavelength_nm": 550, "reflectance_percent": 75}, "interband_ε2": {"0.5 eV": 19, "0.75 eV": 15, "1 eV": 21, "1.25 eV": 49, "1.5 eV": 26, "2 eV": 11, "3 eV": 3.4, "5 eV": 2.8}, "plasmonic_quality_−ε1/ε2_at_633_nm": 1.6, "colour_CIELAB": {"L*": 90, "a*": 2, "b*": -2, "C*": 2}, "sunlight_absorbed_by_an_opaque_piece_percent": 22, "daylight_through_a_10_nm_film_percent": 29, "width_of_hyperbolic_range_eV": 0.0, "absorption_of_a_small_sphere_in_water_um2_per_um3": {"400 to 700 nm": 17, "700 to 1350 nm": 3.2}, "mean_interband_ε2_from_800_to_2500_nm": 27}, "structure": {"cell": {"a": 4.477, "b": 6.363, "c": 13.424}, "sites": [["Mg", "4g", 0, 0.2397, 0], ["Mg", "8l", 0, 0.2548, 0.3374], ["Pt", "2b", 0, 0.5, 0.5], ["Au", "4j", 0.5, 0, 0.3332]], "relaxed_in": "r²SCAN", "starting_structure": "a calculated one from the Alexandria database"}, "ground_state": {"method": "r²SCAN", "program": "dft", "energy_above_hull_meV_per_atom": 72, "magnetic_order": "none"}, "notes_on_the_results": {"notes": ["The free electrons' plasma energy is 6.48 eV (6.5 along a, 6.5 along b and 6.4 along c). With the transitions between bands, the lowest plasmon lies at 8.93 eV, where the mean ε₁ rises through zero and ε₂, with the free electrons' part, is 0.98.", "Up to 8 eV, the mean ε₂ of the transitions between bands has a local peak of 49 at 1.2 eV. It is already over 1 at 0.3 eV, the lowest energy that is looked at, so no onset is given. A clear window, in which it stays under 1 just above the plasmon, is looked for only where the plasmon lies under 5 eV.", "Between 0.5 and 5 eV, a small sphere of it in water absorbs with its most prominent peak at 4.16 eV, where its cross-section for each volume is 162 μm² per μm³ and ε is −3.0 + 2.6i. The sphere's plasmon needs ε₁ near −3.5 and a small ε₂.", "The remaining notes are on the crystal's structure and ground state.", "Another structure of this formula, one built by analogy with a form of Mg₆PtTl₂, in space group P-62m, lies 70 meV per atom below the crystal."]}, "run_times": {"this_property": ["r²SCAN single point with independent-particle optics (9 atoms, 320 k-points, 160-point k-mesh for the optics, 121 bands, k·p interpolation between the k-points): 2.1 min on 4 vCPUs (Intel Xeon)."]}}